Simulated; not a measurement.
{"formula": "MgHfWO6", "space_group": "P4_2nm", "property": "phonon spectrum", "method": {"name": "harmonic phonons by finite displacements in r²SCAN", "program": "The DFT code for the forces and phonopy 4.13 for the interpolation, with our own scripts for the force constants and sums", "known_error": "In our tests of r²SCAN on insulators without moments, the highest optical frequency at Γ, without any longitudinal shift, was typically 1.3% from the measured one (91 crystals) and the entropy at 298 K 1.2% (62), with nine in ten within about 6 and 4%, but one soft polar mode was 30% too low."}, "notes": ["The force constants are from frozen waves at 6 distinct wavevectors, on a superlattice that is at least 9 Å across.", "The LO–TO splitting is from Born charges and ε∞ found by perturbation theory with r²SCAN.", "On a superlattice under 10 Å across the displacements may be off by 5% or more, since it has few of the long waves on which they rest.", "The sums over the modes are given whether or not the crystal survives to each temperature, and leave out anharmonicity and thermal expansion.", "An instability between the calculated wavevectors could be missed, as could a weak one to a uniform strain.", "The Debye temperature is that of a Debye spectrum with the same mean frequency, and can lie far from the usual one, which rests on the sound waves.", "The dispersion's lines are in the reciprocal axes of the conventional cell, and run from Γ up to the wave that doubles the primitive cell. A point with * is interpolated, which is least sure for the lowest branches, and can make a real mode imaginary. At ζ = 0 the longitudinal modes have their shift for that direction. On a superlattice under 10 Å across, a low mode with * can be off by half or more, as one was in our test of HfVGe.", "The values leave out spin–orbit coupling.", "The remaining notes are on the crystal's structure and ground state.", "The gap in r²SCAN is typically 20 to 30% too narrow, by our tests."], "values": {"has_imaginary_modes": false, "highest_frequency_cm-1": 883, "optical_frequencies_at_gamma_cm-1": [45, 45, 126, 132, 138, 138, 155, 155, 192, 204, 219, 231, 234, 234, 252, 252, 285, 285, 299, 299, 316, 320, 320, 324, 361, 366, 398, 398, 414, 426, 431, 431, 439, 458, 458, 470, 529, 529, 530, 551, 551, 552, 611, 615, 615, 645, 666, 683, 767, 867, 883], "frequencies_at_zone_boundary_cm-1": {"M": [40, 40, 65, 65, 95, 95, 117, 117, 142, 142, 225, 225, 235, 235, 248, 248, 249, 249, 269, 269, 279, 279, 335, 335, 361, 361, 361, 361, 361, 361, 380, 380, 395, 395, 450, 450, 458, 458, 474, 474, 508, 508, 537, 537, 559, 559, 623, 623, 691, 691, 792, 792, 858, 858], "Z": [41, 41, 53, 53, 114, 114, 115, 115, 152, 152, 168, 168, 200, 200, 222, 222, 248, 248, 285, 285, 293, 293, 308, 308, 315, 315, 367, 367, 399, 399, 429, 429, 433, 433, 448, 448, 456, 456, 530, 530, 533, 533, 549, 549, 616, 616, 617, 617, 658, 658, 772, 772, 880, 880], "A": [43, 43, 69, 69, 111, 111, 118, 134, 151, 151, 198, 206, 235, 235, 244, 246, 246, 252, 258, 258, 268, 270, 346, 346, 353, 359, 363, 367, 371, 371, 399, 399, 404, 408, 427, 442, 452, 452, 476, 476, 492, 525, 538, 538, 555, 555, 624, 624, 688, 694, 792, 793, 858, 858], "X": [66, 66, 105, 105, 126, 126, 129, 129, 143, 143, 187, 187, 218, 218, 236, 236, 260, 260, 279, 279, 293, 293, 301, 301, 335, 335, 366, 366, 390, 390, 406, 406, 416, 416, 425, 425, 445, 445, 497, 497, 528, 528, 571, 571, 608, 608, 658, 658, 668, 668, 794, 794, 859, 859], "R": [75, 75, 100, 100, 127, 127, 128, 128, 166, 166, 182, 182, 207, 207, 234, 234, 252, 252, 270, 270, 288, 288, 304, 304, 329, 329, 378, 378, 384, 384, 405, 405, 424, 424, 434, 434, 449, 449, 492, 492, 522, 522, 574, 574, 607, 607, 656, 656, 669, 669, 795, 795, 857, 857]}, "dispersion_cm-1": {"(ζ, 0, 0)": {"ζ = 0": [0, 0, 0, 45, 46, 126, 132, 138, 141, 155, 168, 192, 204, 219, 231, 234, 235, 252, 277, 285, 298, 299, 316, 316, 320, 324, 361, 366, 376, 398, 401, 414, 426, 431, 438, 439, 458, 469, 470, 529, 530, 536, 551, 552, 611, 615, 615, 645, 666, 683, 767, 806, 867, 883], "ζ = 1/4*": [50, 64, 69, 79, 93, 123, 133, 133, 146, 156, 166, 191, 209, 216, 226, 236, 255, 266, 281, 284, 290, 303, 305, 309, 314, 338, 361, 365, 381, 397, 400, 413, 416, 422, 433, 443, 448, 449, 485, 510, 525, 543, 551, 556, 610, 625, 636, 640, 674, 679, 771, 809, 860, 874], "ζ = 1/2": [66, 66, 105, 105, 126, 126, 129, 129, 143, 143, 187, 187, 218, 218, 236, 236, 260, 260, 279, 279, 293, 293, 301, 301, 335, 335, 366, 366, 390, 390, 406, 406, 416, 416, 425, 425, 445, 445, 497, 497, 528, 528, 571, 571, 608, 608, 658, 658, 668, 668, 794, 794, 859, 859]}, "(ζ, ζ, 0)": {"ζ = 0": [0, 0, 0, 45, 46, 126, 132, 138, 141, 155, 168, 192, 204, 219, 231, 234, 235, 252, 277, 285, 298, 299, 316, 316, 320, 324, 361, 366, 376, 398, 401, 414, 426, 431, 438, 439, 458, 469, 470, 529, 530, 536, 551, 552, 611, 615, 615, 645, 666, 683, 767, 806, 867, 883], "ζ = 1/4*": [54, 62, 62, 80, 110, 126, 129, 130, 137, 153, 189, 197, 213, 215, 228, 247, 256, 277, 278, 280, 286, 293, 301, 308, 335, 350, 358, 366, 373, 380, 397, 407, 412, 414, 424, 445, 452, 468, 470, 512, 515, 538, 542, 555, 588, 609, 620, 645, 662, 697, 776, 818, 857, 871], "ζ = 1/2": [40, 40, 65, 65, 95, 95, 117, 117, 142, 142, 225, 225, 235, 235, 248, 248, 249, 249, 269, 269, 279, 279, 335, 335, 361, 361, 361, 361, 361, 361, 380, 380, 395, 395, 450, 450, 458, 458, 474, 474, 508, 508, 537, 537, 559, 559, 623, 623, 691, 691, 792, 792, 858, 858]}, "(0, 0, ζ)": {"ζ = 0": [0, 0, 0, 45, 45, 126, 132, 138, 138, 155, 155, 192, 204, 231, 234, 234, 235, 252, 252, 285, 285, 299, 299, 320, 320, 324, 361, 363, 398, 398, 414, 426, 431, 431, 439, 458, 458, 467, 529, 529, 530, 538, 551, 551, 611, 615, 615, 624, 648, 666, 767, 776, 877, 883], "ζ = 1/4*": [29, 29, 48, 48, 63, 126, 126, 131, 137, 162, 162, 174, 196, 223, 228, 228, 249, 249, 253, 289, 289, 303, 303, 313, 318, 318, 364, 365, 399, 399, 419, 432, 432, 432, 436, 457, 457, 462, 529, 529, 530, 536, 550, 550, 612, 615, 615, 621, 651, 664, 768, 775, 878, 882], "ζ = 1/2": [41, 41, 53, 53, 114, 114, 115, 115, 152, 152, 168, 168, 200, 200, 222, 222, 248, 248, 285, 285, 293, 293, 308, 308, 315, 315, 367, 367, 399, 399, 429, 429, 433, 433, 448, 448, 456, 456, 530, 530, 533, 533, 549, 549, 616, 616, 617, 617, 658, 658, 772, 772, 880, 880]}}, "density_of_states": {"bin_width_cm-1": 50, "percent_of_modes": [1, 7, 9, 6, 8, 11, 7, 9, 11, 6, 6, 4, 5, 4, 0, 2, 1, 4]}, "mean_frequency_cm-1": 379, "mean_frequency_by_element_cm-1": {"Mg": 306, "Hf": 147, "W": 191, "O": 462}, "debye_temperature_of_the_mean_frequency_K": 727, "widest_gap_cm-1": 67, "branch_groups": [{"branches": 50, "range_cm-1": [0, 699], "kinetic_energy_percent": {"O": 64, "Hf": 12, "Mg": 12, "W": 12}}, {"branches": 2, "range_cm-1": [766, 819], "kinetic_energy_percent": {"O": 95}}, {"branches": 2, "range_cm-1": [856, 883], "kinetic_energy_percent": {"O": 99}}], "zero_point_energy_meV_per_atom": 70.5, "vibrational_free_energy_meV_per_atom": {"50 K": 70, "100 K": 69, "200 K": 60, "298 K": 45, "600 K": -37, "1000 K": -202}, "vibrational_entropy_J_per_K_mol_atoms": {"50 K": 1.3, "100 K": 4.4, "200 K": 11.8, "298 K": 18.4, "600 K": 33.1, "1000 K": 45.2}, "isochoric_heat_capacity_J_per_K_mol_atoms": {"50 K": 2.6, "100 K": 7.0, "200 K": 14.4, "298 K": 18.6, "600 K": 22.9, "1000 K": 24.2}, "isochoric_specific_heat_at_298_K_J_per_g_K": 0.346, "mean_on_site_force_constant_N_per_m": {"Mg": 146, "Hf": 346, "W": 603, "O": 236}, "rms_displacement_along_one_axis_at_298_K_Å": {"Mg": 0.074, "Hf": 0.069, "W": 0.059, "O": 0.075}, "rms_displacement_along_one_axis_at_0_K_Å": {"Mg": 0.051, "Hf": 0.03, "W": 0.027, "O": 0.054}, "rms_displacement_by_axis_at_298_K_Å": {"Mg": {"c": 0.065, "perpendicular to c": 0.079}, "Hf": {"c": 0.06, "perpendicular to c": 0.074}, "W": {"c": 0.054, "perpendicular to c": 0.061}, "O": {"c": 0.07, "perpendicular to c": 0.077}}}, "structure": {"cell": {"a": 4.739, "c": 9.233}, "sites": [["Mg", "2a", 0, 0, 0], ["Hf", "2a", 0, 0, 0.3316], ["W", "2a", 0, 0, 0.6671], ["O", "4c", 0.1904, 0.1904, 0.5132], ["O", "4c", 0.1922, 0.1922, 0.8213], ["O", "4c", 0.2121, 0.2121, 0.17]], "relaxed_in": "r²SCAN", "starting_structure": "a calculated one from the Alexandria database"}, "ground_state": {"method": "r²SCAN", "program": "dft", "energy_above_hull_meV_per_atom": 66, "magnetic_order": "none"}, "notes_on_the_results": {"notes": ["The optical frequencies at Γ are without the shift of the longitudinal modes, which takes none above the highest.", "The zone's boundary is listed only where a wave doubles the cell. The softest mode there has 64% of its kinetic energy on Hf and 34% on W, and moves the atoms mostly perpendicular to c. Hf moves furthest."]}, "run_times": {"this_property": ["r²SCAN single point, 19 runs (18 atoms, 64 k-points): 19 to 31 s each on 4 vCPUs (AMD EPYC), summing to 8.3 min.", "r²SCAN single point, 56 runs (36 atoms, 32 k-points): 11 to 31 s each on 16 vCPUs, summing to 17 min.", "r²SCAN DFPT permittivity and Born charges with their ground state (18 atoms, 64 k-points, further k-points of its own for the field's response): 11 s on 16 vCPUs (AMD EPYC).", "phonopy, phonon spectrum and thermal properties from given force constants (18 atoms): 3 s on 4 vCPUs (AMD EPYC).", "phonopy, phonon density of states from given force constants (18 atoms): 2 s on 4 vCPUs (AMD EPYC).", "phonopy, phonon dispersion from given force constants (18 atoms): 1 s on 4 vCPUs (AMD EPYC).", "Together these used 5.1 vCPU-hours."]}}